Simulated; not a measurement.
{"formula": "Bi6CrO12", "space_group": "R-3", "property": "band gap", "method": {"name": "HSE06, without phonons or spin–orbit coupling, but for the values that name the coupling", "program": "dft", "known_error": "In our tests on eight compounds of Cr, Fe, Co or Ni without moments, HSE06's gap was always wider than the measured one, by 0.5 to 2.3 eV, about as much as it lay above plain r²SCAN's."}, "notes": ["The change that spin–orbit coupling makes to the gap is from HSE06 made self-consistent with it.", "Coordinates of k are in the reciprocal axes of the conventional cell."], "structure": {"cell": {"a": 10.224, "c": 9.238}, "sites": [["Bi", "18f", 0.05, 0.244, 0.6621], ["Cr", "3a", 0, 0, 0], ["O", "18f", 0.0412, 0.2043, 0.3882], ["O", "18f", 0.0413, 0.1669, 0.8878]], "relaxed_in": "r²SCAN", "starting_structure": "a calculated one from the Alexandria database"}, "values": {"band_gap_eV": 1.05, "gap_type": "indirect", "valence_top_at": "zone-boundary point k = (0, 1, 0.5)", "conduction_bottom_at": "zone-boundary point k = (0.5, 0, 0.5)", "least_direct_gap_eV": 1.39, "least_direct_gap_at": "zone-boundary point k = (0.5, 0, 0.5)", "band_gap_with_spin_orbit_eV": 1.0, "least_direct_gap_with_spin_orbit_eV": 1.36}, "ground_state": {"method": "r²SCAN", "program": "dft", "energy_above_hull_meV_per_atom": 141, "band_gap_eV": 0.53, "band_gap_with_spin_orbit_eV": 0.49, "magnetic_order": "none"}, "notes_on_the_results": {"notes": ["The coupling changes the ground state's gap by at most a third, and on average narrows its direct gaps by under a third of the least one, so the bands are taken not to be inverted by it."]}, "run_times": {"this_property": ["HSE06 single point with band energies, 3 runs (19 atoms): from 28 s (28 k-points, bands at 3 k-points) to 39 s (54 k-points, bands at 3 k-points) on 16 vCPUs (AMD EPYC), summing to 96 s.", "HSE06+SOC single point with band energies (19 atoms, 54 k-points, bands at 1 k-point): 2.0 min on 32 vCPUs (AMD EPYC).", "Together these used 91 vCPU-minutes."]}}